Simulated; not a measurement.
{"formula": "ScCu2Zn9", "space_group": "P6/mmm", "property": "electric field gradients and quadrupole couplings", "method": {"name": "r²SCAN", "program": "dft", "known_error": "In our tests on 74 crystals, none a known magnet or with a U, 83 quadrupole couplings lay typically 10% from the measured ones, but small ones can be far off, and in four salts with nearly degenerate d orbitals Fe's Mössbauer splittings were mostly 1.6 to 3 times too large."}, "notes": ["The gradients are for atoms at rest. Vzz is the tensor's principal value of largest size. A coupling is the size of eQVzz/h, for the isotope's tabulated quadrupole moment Q (Stone, IAEA, INDC(NDS)-0833, 2021). A site's number counts its element's sites in the structure's order.", "The gradients are those of the magnetic state, whose order, uneven filling of the orbitals or slight distortion can give a site a gradient or an asymmetry that the structure's symmetry forbids. Where it makes a site's atoms differ, the largest is given. An NQR line leaves out the hyperfine field of that order, which would split it."], "caution": "Some of these results are doubtful; see the notes after them.", "structure": {"cell": {"a": 8.355, "c": 2.849}, "sites": [["Sc", "1a", 0, 0, 0], ["Cu", "2c", "1/3", "2/3", 0], ["Zn", "3f", 0.5, 0, 0], ["Zn", "6m", 0.1818, 0.3636, 0.5]], "relaxed_in": "r²SCAN", "starting_structure": "a calculated one from the Alexandria database"}, "values": {"sites": {"Sc": {"Vzz_1e21_V_per_m2": -0.58, "asymmetry": 0.0, "isotope": "45Sc", "quadrupole_coupling_size_MHz": 3.07, "highest_NQR_line_MHz": 0.657}, "Cu": {"Vzz_1e21_V_per_m2": 1.84, "asymmetry": 0.0, "Vzz_axis": "along c", "isotope": "63Cu", "quadrupole_coupling_size_MHz": 9.78, "highest_NQR_line_MHz": 4.89}, "Zn1": {"Vzz_1e21_V_per_m2": -6.14, "asymmetry": 0.11, "isotope": "67Zn", "quadrupole_coupling_size_MHz": 18.1, "highest_NQR_line_MHz": 5.42}, "Zn2": {"Vzz_1e21_V_per_m2": -2.96, "asymmetry": 0.03, "isotope": "67Zn", "quadrupole_coupling_size_MHz": 8.74, "highest_NQR_line_MHz": 2.62}}}, "ground_state": {"method": "r²SCAN", "program": "dft", "energy_above_hull_meV_per_atom": 60, "magnetic_order": "ferromagnetic"}, "notes_on_the_results": {"notes": ["At Cu, a coarser mesh of k-points changes the gradient by 6%.", "By Löwdin's projections, Cu's d orbitals hold 9.82 electrons, and dxy + dx²−y² − (dxz + dyz)/2 − dz² is −0.04, with z along the axis of Vzz. These counts move charge from anions to cations, so they compare only between sites with like neighbours, and to about 0.03 electron. A positive imbalance makes Vzz more positive, but uneven p orbitals, which aren't counted, often outweigh it.", "At Sc, Zn1 and Zn2, a coarser mesh of k-points may change the gradient by up to a quarter, or by 0.04 × 10²¹ V/m² where it is small.", "The remaining notes are on the crystal's structure and ground state.", "Another structure of this formula, one from Alexandria in space group I4_1/amd, lies 57 meV per atom below the crystal.", "DFT often gives a metal weak moments that the real one lacks, so this one's may not be real."]}, "run_times": {"this_property": ["r²SCAN single point with electric field gradients, 2 runs (12 atoms, spin-polarised): 17 s (612 k-points) and 49 s (1,408 k-points) on 16 vCPUs.", "r²SCAN single point (12 atoms, 612 k-points, spin-polarised): 18 s on 16 vCPUs (AMD EPYC).", "Together these used 22 vCPU-minutes."]}}